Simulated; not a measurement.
{"formula": "PbCoPaO5", "space_group": "C2/c", "property": "magnetic ordering temperature, exchange couplings and magnons", "method": {"name": "r²SCAN+U (U = 2.3 eV on Co) fit to collinear orders' energies, with a classical Monte Carlo", "program": "The DFT code and UppASD 6.0.2", "known_error": "On oxides and fluorides with a U it was mostly too low, and came within a quarter of the measured ordering temperature for 7 of 9 in our first test but only 1 of 11 in a second, where it gave 0.1 to 2 times the measured one, and it was far too high for a ferromagnetic iodide."}, "notes": ["The couplings are from the energies of collinear orders, with the relaxed crystal held. 16 runs were made, in cells of up to 32 atoms. The k-meshes have 20 to 45 points.", "The magnons are from linear spin-wave theory without anisotropy.", "The Curie–Weiss temperature is much rougher than an ordering temperature, and can have the wrong sign where couplings compete.", "A coupling's neighbours are the number of such pairs that an atom of its first site has, on average.", "With the same couplings, quantum spins S would have mean-field and Curie–Weiss temperatures (S + 1)/S times as large as these classical ones.", "With a U the couplings and magnons may still be too strong. Classical spins order too low, which can hide that in the temperature.", "The values leave out spin–orbit coupling.", "The remaining notes are on the crystal's structure and ground state.", "Few compounds of Pa have been made, so a missing competing phase is likelier than usual.", "In our tests on oxides, the gap in r²SCAN with a U missed measured ones by 0.5 eV on average, and was about as often too wide as too narrow.", "r²SCAN+U can choose the wrong magnetic order, or give one to a crystal that really has none."], "structure": {"cell": {"a": 7.048, "b": 9.811, "c": 7.949, "beta": 112.66}, "sites": [["Pb", "4e", 0, 0.3364, 0.25], ["Co", "4e", 0, 0.6809, 0.25], ["Pa", "4a", 0, 0, 0], ["O", "4e", 0, 0.0847, 0.25], ["O", "8f", 0.1032, 0.2018, 0.6201], ["O", "8f", 0.1788, 0.4428, 0.9124]], "relaxed_in": "r²SCAN+U (U = 2.3 eV on Co)", "starting_structure": "a calculated one from the Alexandria database"}, "values": {"neel_temperature_K": 24, "mean_field_temperature_K": 36, "curie_weiss_temperature_K": -25, "model_keeps_the_order": true, "magnon_bandwidth_meV": 5.2, "fastest_magnon_speed_km_per_s": 2.3, "slowest_magnon_speed_km_per_s": 1.4, "mean_spins_with_what_they_induce_μB": {"Co": 4.0}, "chief_couplings": [{"pair": "Co–Co", "distance_Å": 4.39, "neighbours": 2, "spins": "opposed", "J_meV": -2.88}, {"pair": "Co–Co", "distance_Å": 5.33, "neighbours": 2, "spins": "opposed", "J_meV": -0.14}, {"pair": "Co–Co", "distance_Å": 6.04, "neighbours": 4, "spins": "parallel", "J_meV": 0.34}, {"pair": "Co–Co", "distance_Å": 6.39, "neighbours": 2, "spins": "opposed", "J_meV": -0.08}, {"pair": "Co–Co", "distance_Å": 7.05, "neighbours": 2, "spins": "parallel", "J_meV": 0.13}, {"pair": "Co–Co", "distance_Å": 7.42, "neighbours": 2, "spins": "opposed", "J_meV": -0.82}, {"pair": "Co–Co", "distance_Å": 7.95, "neighbours": 2, "spins": "parallel", "J_meV": -0.07}]}, "ground_state": {"method": "r²SCAN+U", "program": "dft", "energy_above_hull_meV_per_atom": 145, "magnetic_order": "antiferromagnetic"}, "notes_on_the_results": {"notes": ["They are fitted to E = −Σ J e·e over pairs of unit vectors, so a positive J favours parallel spins. There are 7 couplings, out to 7.9 Å, which take in those of longer bonds. The fit has no separate term for one bond within that reach, at 7.52 Å, so its coupling is either missing or taken in by others. The fit misses the energies by 0.02 meV per spin, where those energies span 7.9 meV per spin.", "All of one atom's couplings add up to: Co +9.32 meV. In such a sum each counts as positive where it favours this order. In the model, parallel spins lie 7.9 meV per spin above this order, with the structure held.", "In the model this order is stable against every small turn, so no spiral, canting or other order lies lower."]}, "run_times": {"this_property": ["r²SCAN+U single point, 2 runs (16 atoms, 45 k-points, spin-polarised): 2.0 to 3.3 min each on 4 vCPUs (Intel Xeon).", "r²SCAN+U single point, 14 runs (32 atoms, spin-polarised): from 16 s (20 k-points) to 84 s (24 k-points) on 16 vCPUs, summing to 11 min.", "UppASD, classical Heisenberg Monte Carlo temperature scan with the model's ground state and spin waves (2 spins and 16 couplings per cell, supercells of some thousands of spins): 17 s on 16 vCPUs (AMD EPYC).", "Together these used 3.2 vCPU-hours."]}}